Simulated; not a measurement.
{"formula": "Rb3Pu3SnSe8", "space_group": "R-3m", "property": "magnetic ground state among collinear orders", "method": {"name": "r²SCAN+rVV10", "program": "dft", "known_error": "On compounds of Ce, Yb and the actinides in our tests, it told rightly whether a magnet has a net moment or is an antiferromagnet in 29 of 41, and gave moments to 30 of 43 that have no magnetic order."}, "notes": ["The moments are spins alone, and a site's is that within a sphere whose radius is about 0.4 of its atom's shortest bond.", "A label such as Se1 counts that element's sites, in the structure's order.", "The values with spin–orbit coupling rest on a further run, with no atom moved and the spins started along c. All the others leave it out. A small change in an actinide's spin doesn't show that the coupling matters little.", "The polarisation is averaged over about 0.1 eV.", "A partly filled 5f shell has several states in r²SCAN, and a calculation can end in one that is up to 0.1 eV per atom above the lowest, with another gap and another ranking of the magnetic orders.", "The moments on plutonium are the spins alone, without the orbital moment, which opposes the spin and is usually as large or larger. The real moments on plutonium, and their order, may be quite different, or they may vanish. With five 5f electrons plutonium's real moment is about 1 μB at most, and with six it is zero, so a larger spin here doesn't mean a larger real moment.", "r²SCAN+rVV10 can give a metal moments that are too large, or that the real one lacks, and can choose the wrong order."], "caution": "Some of these results are doubtful; see the notes after them.", "values": {"magnetic_order": "ferromagnetic", "kind_of_order_is_decided_in_this_method": false, "net_moment_μB_per_formula_unit": 14.59, "magnetisation_T": 0.35, "site_moments_μB": {"Pu": 4.74, "Sn": 0.03, "Se1": -0.09, "Se2": -0.06}, "spin_polarisation_at_fermi_level_percent": 84, "with_spin_orbit": {"sizes_of_spin_moments_μB": {"Pu": 4.52}, "net_spin_moment_μB_per_formula_unit": 14.0}, "without_it_on_the_same_k_points": {"sizes_of_spin_moments_μB": {"Pu": 4.72}, "net_spin_moment_μB_per_formula_unit": 14.44}, "list_of_orders": [{"order": "parallel spins", "energy_meV_per_magnetic_atom": 0}, {"order": "spins opposed in none of the Pu–Pu pairs at 4.22 Å and all at 8.35 Å", "energy_meV_per_magnetic_atom": 0.1}, {"order": "spins opposed in 1/3 of the Pu–Pu pairs at 4.22 Å and 1/3 at 8.35 Å", "energy_meV_per_magnetic_atom": 11.8}, {"order": "spins opposed in 1/3 of the Pu–Pu pairs at 4.22 Å and 1/6 at 8.35 Å", "energy_meV_per_magnetic_atom": 12.0}]}, "structure": {"cell": {"a": 8.437, "c": 23.968}, "sites": [["Rb", "9d", 0.5, 0, 0.5], ["Pu", "9e", 0.5, 0, 0], ["Sn", "3a", 0, 0, 0], ["Se", "6c", 0, 0, 0.2668], ["Se", "18h", 0.1726, 0.8274, 0.6031]], "relaxed_in": "r²SCAN+rVV10", "starting_structure": "a calculated one from the Alexandria database"}, "ground_state": {"method": "r²SCAN+rVV10", "program": "dft", "energy_above_hull_meV_per_atom": 33}, "notes_on_the_results": {"notes": ["By their coarse meshes of k-points, the list's energies can be several meV off.", "The magnetic order is undecided, since the lowest states are too close to rank with confidence. One of them has opposed spins and no net moment, and the values are for another.", "No state is clearly lower than this one, of those found from six collinear starts. The list's distances and energies, per Pu, are from rougher runs with fewer k-points, on the structure relaxed from parallel spins. With the full k-points, and relaxed only where that promised a gain, the best other state lies 0.1 meV per Pu lower. That is so slight that parallel spins are shown by convention. The list leaves out further states, from +31 up.", "The majority spin has a gap of 0.07 eV, with the Fermi level within 0.05 eV of its upper edge. r²SCAN puts the filled 5f levels of plutonium too high and the empty ones too low, which can close a gap, and then makes its magnetic order and spin polarisation unreliable.", "Spin–orbit coupling takes the ground state's density of states at the Fermi level from 0.55 to 0.66 per eV per atom."]}}